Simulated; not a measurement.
{"formula": "RhVO4", "space_group": "I4_1md", "property": "Bader charges", "method": {"name": "r²SCAN, with Bader's analysis of the density", "program": "our DFT code", "known_error": "In our tests on over 100 crystals, our DFT code's and VASP's mean charges of an element differed by 0.01 e in the median, and by about 0.3 e at most, in perchlorates, where our DFT code's match a calculation with all the electrons."}, "notes": ["Sites are numbered by element in the order of the structure's list, and are given only where an element's atoms differ by 0.05 e or more.", "A Bader charge is not an oxidation state: in a salt it's usually smaller, and in an alloy it also counts how the atoms share the space.", "Our own script averages the atoms' charges, and gives any maximum of the density on a bond between two like atoms of a non-metal or metalloid to those atoms."], "caution": "The crystal's structure or ground state is in some doubt; see the notes after the results.", "structure": {"cell": {"a": 6.483, "c": 5.781}, "sites": [["Rh", "4a", 0, 0, 0], ["V", "4a", 0, 0, 0.5186], ["O", "8b", 0, 0.3096, 0.5218], ["O", "8b", 0, 0.299, 0.9826]], "relaxed_in": "r²SCAN", "starting_structure": "a calculated one from the Alexandria database"}, "values": {"mean_charges_e": {"Rh": 1.57, "V": 2.31, "O": -0.97}, "charges_of_unlike_sites_e": {"O1": -1.01, "O2": -0.93}, "mean_basin_volumes_Å3": {"Rh": 11.1, "V": 6.4, "O": 10.8}}, "ground_state": {"method": "r²SCAN", "program": "our DFT code", "energy_above_hull_meV_per_atom": 24, "magnetic_order": "none"}, "notes_on_the_results": {"notes": ["The remaining notes are on the crystal's structure and ground state.", "The crystal lies 24 meV per atom above another structure of this formula, one from our own calculations in space group Cmcm.", "In r²SCAN, a gap as narrow as this crystal's is often half the real one, or less."]}, "run_times": {"this_property": ["Our DFT code, r²SCAN single point with Bader charges (12 atoms, 7×7×7 k-mesh): 15 s on 4 vCPUs (AMD EPYC)."]}}